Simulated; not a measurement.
{"formula": "Zn3TeSe2", "space_group": "Cc", "property": "point defect", "of": {"defect": "interstitial H"}, "method": {"name": "HSE06 supercell at one k-point, with the atoms held where r²SCAN+rVV10 left them after a search in PBEsol, and corrected for its size", "program": "VASP 6.6.1, with our DFT code for the band gap and the permittivities, and pydefect 0.10.1 for the correction", "known_error": "Hydrogen's levels were 0.09 eV from measured ones on average in eight semiconductors."}, "notes": ["Charges from +1 to −1 were calculated, in a supercell of 48 atoms whose images lie 10.8 Å apart. There, at one mean-value k-point, away from Γ, VASP relaxed 13 defect structures with PBEsol, and then, with r²SCAN+rVV10, the best at each charge that the defect held. A relaxation stops, often at its first step in the second functional, once it is predicted to gain under 4 meV more in the first or 8 meV in the second, and that gain is counted. One that runs out of steps may have up to 50 meV left. The size correction (after Kumagai and Oba) uses a static permittivity of 9.8.", "Only its likeliest places were calculated, so a lower one may have been missed. Only the nearest neighbours are listed, so longer bonds may be left out.", "The remaining notes are on the crystal's structure and ground state.", "The gap in r²SCAN+rVV10 is typically 20 to 30% too narrow, by our tests.", "With spin–orbit coupling a gap in r²SCAN+rVV10 is usually too narrow, so it needn't be nearer the real one than the gap without."], "structure": {"cell": {"a": 7.088, "b": 12.278, "c": 7.086, "beta": 109.43}, "sites": [["Zn", "4a", 0, 0.0824, 0], ["Zn", "4a", 0.0215, 0.2409, 0.5016], ["Zn", "4a", 0.0264, 0.4066, 0.0202], ["Te", "4a", 0.3911, 0.0853, 0.1315], ["Se", "4a", 0.39, 0.2541, 0.6326], ["Se", "4a", 0.3912, 0.4172, 0.1319]], "relaxed_in": "r²SCAN+rVV10", "starting_structure": "a calculated one from the Alexandria database"}, "values": {"host_band_gap_eV": 2.27, "stable_charges": [1, -1], "transition_levels": [{"charges": "+1/-1", "above_valence_band_eV": 1.38, "below_conduction_band_eV": 0.89}]}, "ground_state": {"method": "r²SCAN+rVV10", "program": "our DFT code", "energy_above_hull_meV_per_atom": 14, "magnetic_order": "none"}, "notes_on_the_results": {"notes": ["VASP then ran HSE06 on four of the defect's structures and on the perfect cell, with the atoms held. Those are the states that were stable in r²SCAN or might become so, and the hybrid hasn't tested any other charge. The valence-band top is the perfect cell's highest level, moved by r²SCAN's step from its k-point to the true top, and the gap of 2.3 eV is HSE06's by our DFT code. These values leave out spin–orbit coupling, which narrows the ground state's gap by 0.16 eV.", "As the Fermi level rises through the gap, the defect's charge goes from +1 to −1. (+1/−1) lies 1.38 eV above the valence-band top and 0.89 eV below the conduction-band bottom. It takes more than one electron at once (negative U), and there the charge 0 lies 0.54 eV higher.", "Counting from the valence-band top, the study from r²SCAN+rVV10's energies, in the same gap, has (+1/−1) at 1.25 eV.", "At a charge of +1, it has 1 Se at 1.49 Å, and one Zn atom has moved 0.8 Å away from it. At a charge of −1, it has 2 Zn at 1.67 to 1.77 Å."]}, "run_times": {"this_property": ["Our DFT code, r²SCAN single point (12 atoms, 36 k-points): 19 s on 4 vCPUs (Intel Xeon Platinum 8259CL).", "Our DFT code, r²SCAN single point (12 atoms, 135 k-points): 13 s on 16 vCPUs (Intel Xeon).", "Our DFT code, r²SCAN single point with band energies (12 atoms, 36 k-points, bands at 64 k-points): 9 s on 16 vCPUs (AMD EPYC).", "Our DFT code, r²SCAN single point with band energies, 2 runs (12 atoms): 10 s (36 k-points, bands at 5 k-points) and 36 s (4×4×4 k-mesh, bands at 4 k-points) on 4 vCPUs.", "Our DFT code, HSE06 single point (12 atoms, 36 k-points): 76 s on 16 vCPUs (AMD EPYC).", "Our DFT code, r²SCAN DFPT Γ-point phonons, permittivity and Born charges with their ground state (12 atoms, 60 k-points, 6×6×6 k-mesh for the density and further k-points of its own for the field's response): 10 s on one H100 GPU.", "pydefect, finite-size charge corrections, 19 runs: 2 to 3 s each on 4 vCPUs (AMD EPYC), summing to 44 s.", "Its runs, timed or not, include those on the perfect crystal, and the semilocal search for the defect's structures."]}}